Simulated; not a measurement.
{"material": "amorphous SiO₂/largely crystalline HfO₂ with an oxide layer of 75% Ba and 25% Ge", "family": "dipole layers between amorphous silica and largely crystalline hafnia", "design": {"dopant": "Ba", "codopant": "Ge", "share": 25}, "added_cations_1e14_per_cm2": {"Ba": 5.44, "Ge": 1.81}, "method": "Learned potentials made this structure. NEP89 quenched the two films, and PET-MAD relaxed them, and then, with every mass set to 25 u, melted the middle of the stack at 5000 K, held it at 3200 K for 4.5 ps, cooled it to 1400 K in 9 ps and then to 100 K, and relaxed it. r²SCAN at 500 eV (PAW, Γ point, dipole correction) then relaxed it for up to 12 steps, towards 0.12 eV/Å. Atoms tagged 0 stayed where the potentials put them, and those tagged 2 moved as one body. The undoped stacks' and crystalline oxides' values were calculated beforehand in the DFT code, with the same PAW files. A threshold shift is the vacuum step of a blank, which is the same stack with a layer of HfO₂, less this stack's.", "check_against_measurements": "This method missed its check: for six elements, differences between mean shifts were 0.32 V off, where 0.25 was allowed and predicting no change gives 0.44. That supports a large change's direction, and not its size. The other quantities are unchecked. No measured shift was compared for Ba. No measured shift was compared for Ge.", "limits": "There is no silicon channel, gate metal or fixed charge, and the layer was put at the interface by hand. The potentials have no explicit long-range electrostatics. PET-MAD's energies favour large dipoles more than r²SCAN's do, so it probably exaggerates differences between layers. The slab's free faces can set its gap. The melt's height is fixed by an assumed volume for each oxide, which the added thickness mostly repeats.", "note": "This is one small glass. Its step scatters from glass to glass by 0.6 to 1.2 V, depending on the layer, so only the mean of many is a prediction. A state's shares are as the DFT code divides it among the atoms, and another division would give other shares.", "zero_of_the_shifts": "The blank only adds HfO₂ to HfO₂, which should shift nothing, yet its vacuum step lies 0.26 ± 0.05 V from that of the stack with no layer, for an unknown cause. So the zero of these shifts is unsure by about that much, and those from the blank were mostly more negative than the measured ones.", "threshold_shift_of_all_cells_V": {"mean": -1.152, "standard_error": 0.093, "cells": 126, "mean_from_the_stack_with_no_layer": -0.889}, "r2SCAN": {"vacuum_step_hafnia_less_silica_eV": 0.016, "slab_gap_eV": 3.625, "highest_filled_state_shares": {"O": 0.94, "Si": 0.0, "Hf": 0.04, "Ba": 0.02, "Ge": 0.0}, "lowest_empty_state_shares": {"O": 0.6, "Si": 0.07, "Hf": 0.02, "Ba": 0.28, "Ge": 0.03}, "threshold_shift_V": -1.54, "largest_force_left_eV_per_angstrom": 0.104, "dopants": {"Ba": {"effective_coordination_number": 5.14, "oxygen_bond_angstrom": 2.683, "share_of_its_oxygens_on_Si": 0.5, "share_of_its_oxygens_on_Hf": 0.46}, "Ge": {"effective_coordination_number": 4.41, "oxygen_bond_angstrom": 1.791, "share_of_its_oxygens_on_Si": 0.12, "share_of_its_oxygens_on_Hf": 0.75}}, "Si_O_Si_bridges": 47, "oxygens_on_one_Si": 4, "O_O_bonds": 0}, "structure_from_the_learned_potentials": {"cell_angstrom": [10.5, 10.5, 30.0], "elements": "O Si Si O O O Si O O O O Si O Si Si O Si Si O O O Si Si O O O O O O O O O Si O O O Si Si O O O Si O O O O Si O Si O Si O O O O Si O O Si Si O O Si Si O O Si O Si O O O Hf O O Hf O O Hf O O O Hf Hf Hf O O Hf O O Hf O O Hf O O O Hf O O O O O O Hf Hf O O O O O O O O O O O Hf Hf O O O O O O Hf Hf O O Hf O O Hf Hf Hf O O O O Hf O Hf Hf Hf O O Ba O O Ba Ba O O Ba Ba O Ge Ge O O Ba O", "tags": "110111100111101011111011101101111001010000000011000001100111110010010000122122112221122122111222111111122111211212221221112122122211222221111221111111111111111111", "positions_angstrom": [[1.846, 2.862, 9.746], [1.462, 7.876, 9.583], [0.545, 3.571, 9.062], [0.665, 10.481, 12.617], [10.232, 4.24, 10.274], [9.412, 1.86, 13.232], [5.896, 2.881, 11.32], [4.433, 6.752, 5.475], [5.133, 9.379, 5.97], [9.507, 8.905, 10.696], [4.898, 5.643, 9.703], [0.219, 4.696, 11.737], [8.546, 10.026, 13.07], [8.955, 9.348, 7.111], [4.032, 0.501, 11.889], [5.259, 4.156, 5.53], [9.527, 7.255, 10.949], [7.986, 8.545, 13.497], [3.318, 9.861, 12.789], [6.161, 1.758, 10.158], [9.575, 4.33, 12.832], [8.358, 6.497, 8.365], [1.78, 9.271, 12.503], [7.086, 2.983, 12.484], [1.701, 4.011, 12.056], [4.256, 7.725, 7.912], [8.324, 6.576, 10.027], [0.163, 6.313, 11.855], [6.817, 6.023, 8.288], [4.273, 3.488, 11.218], [8.494, 7.431, 12.374], [6.401, 8.664, 13.482], [5.897, 0.282, 9.666], [9.848, 2.943, 8.087], [9.446, 10.3, 8.325], [5.173, 1.454, 12.513], [4.066, 5.213, 5.909], [2.698, 3.009, 11.136], [5.896, 3.523, 7.941], [5.955, 1.586, 6.015], [10.474, 4.151, 5.798], [6.244, 3.152, 6.395], [1.408, 8.662, 8.148], [2.59, 8.597, 5.907], [10.284, 9.016, 6.186], [8.441, 7.936, 7.685], [8.487, 3.2, 13.31], [9.305, 0.87, 10.834], [6.064, 0.06, 6.629], [7.864, 3.404, 6.208], [1.165, 8.214, 6.615], [2.559, 4.74, 5.461], [1.379, 4.453, 7.964], [7.255, 9.88, 9.843], [2.767, 1.446, 11.528], [1.242, 4.994, 6.412], [0.971, 6.608, 6.444], [2.621, 6.718, 9.614], [9.655, 0.501, 12.41], [8.901, 10.133, 9.865], [4.731, 10.141, 10.63], [6.642, 4.127, 10.4], [9.262, 3.897, 6.873], [3.867, 6.323, 8.702], [1.779, 8.762, 10.921], [5.434, 0.229, 8.129], [4.122, 8.143, 6.314], [0.08, 7.076, 9.593], [6.134, 4.733, 9.002], [9.126, 5.378, 7.515], [7.634, 10.082, 6.472], [3.843, 5.244, 7.508], [3.836, 2.064, 19.025], [5.501, 7.535, 22.722], [5.5, 10.258, 22.529], [1.888, 9.858, 20.384], [9.001, 7.534, 22.721], [7.253, 5.048, 24.484], [0.453, 7.014, 18.558], [0.084, 1.847, 16.981], [9.003, 10.258, 22.529], [0.25, 2.607, 24.534], [9.001, 3.755, 24.11], [9.052, 4.86, 20.435], [0.284, 2.182, 19.338], [3.75, 5.049, 24.484], [8.999, 2.284, 22.721], [5.504, 4.74, 20.398], [3.75, 7.857, 24.536], [7.25, 2.607, 24.539], [8.94, 9.911, 20.37], [3.658, 8.824, 20.733], [8.023, 3.449, 14.795], [9.002, 9.004, 24.112], [0.251, 7.856, 24.535], [0.252, 10.299, 24.486], [8.365, 9.031, 18.555], [2.046, 4.713, 20.432], [7.406, 7.354, 17.04], [7.213, 8.84, 20.729], [7.219, 6.155, 20.858], [7.282, 0.895, 20.858], [0.131, 8.811, 20.165], [0.25, 5.049, 24.484], [2.002, 3.754, 24.11], [7.107, 7.465, 19.164], [3.754, 6.132, 20.911], [5.546, 3.376, 18.786], [7.251, 10.297, 24.486], [3.759, 0.859, 20.816], [2.304, 5.943, 18.767], [9.003, 5.008, 22.526], [7.251, 3.666, 20.676], [2.002, 10.257, 22.529], [5.502, 5.009, 22.528], [5.502, 2.284, 22.723], [9.051, 0.908, 18.894], [5.502, 3.755, 24.111], [7.25, 6.42, 23.01], [0.383, 6.109, 20.682], [0.275, 5.66, 17.054], [0.285, 3.596, 20.772], [2.002, 2.283, 22.721], [0.196, 0.828, 20.889], [3.751, 2.608, 24.537], [3.751, 1.168, 23.012], [7.162, 2.212, 19.268], [7.252, 7.856, 24.538], [2.0, 5.008, 22.527], [2.001, 9.004, 24.111], [9.053, 3.434, 18.928], [5.37, 8.63, 18.876], [0.25, 6.419, 23.01], [5.502, 9.005, 24.112], [0.25, 1.168, 23.011], [2.001, 7.535, 22.719], [3.751, 10.298, 24.487], [8.961, 6.321, 18.998], [1.896, 0.74, 18.953], [3.792, 7.389, 19.307], [5.46, 6.106, 18.879], [7.25, 1.169, 23.012], [3.75, 6.42, 23.01], [5.442, 10.006, 20.431], [7.497, 2.126, 17.138], [8.665, 8.087, 14.898], [2.157, 3.998, 16.589], [1.552, 8.253, 13.683], [1.947, 3.285, 18.879], [8.066, 4.83, 16.872], [1.958, 10.245, 16.588], [3.534, 1.886, 17.037], [2.186, 8.483, 18.6], [6.386, 1.127, 14.84], [0.112, 6.597, 14.608], [8.487, 10.32, 16.137], [8.973, 1.198, 17.106], [8.637, 8.591, 16.749], [10.388, 8.326, 16.98], [3.784, 3.603, 20.557], [5.92, 7.592, 11.289], [5.558, 0.86, 18.944]]}, "structure_after_r2SCAN": {"cell_angstrom": [10.5, 10.5, 30.0], "elements": "O Si Si O O O Si O O O O Si O Si Si O Si Si O O O Si Si O O O O O O O O O Si O O O Si Si O O O Si O O O O Si O Si O Si O O O O Si O O Si Si O O Si Si O O Si O Si O O O Hf O O Hf O O Hf O O O Hf Hf Hf O O Hf O O Hf O O Hf O O O Hf O O O O O O Hf Hf O O O O O O O O O O O Hf Hf O O O O O O Hf Hf O O Hf O O Hf Hf Hf O O O O Hf O Hf Hf Hf O O Ba O O Ba Ba O O Ba Ba O Ge Ge O O Ba O", "tags": "110111100111101011111011101101111001010000000011000001100111110010010000122122112221122122111222111111122111211212221221112122122211222221111221111111111111111111", "positions_angstrom": [[1.842, 2.844, 9.736], [1.474, 7.849, 9.575], [0.545, 3.571, 9.062], [0.805, 10.384, 12.604], [10.219, 4.195, 10.291], [9.631, 1.796, 13.177], [5.946, 2.83, 11.294], [4.433, 6.752, 5.475], [5.133, 9.379, 5.97], [9.559, 8.857, 10.67], [4.908, 5.663, 9.701], [0.189, 4.632, 11.768], [8.772, 9.896, 13.169], [8.955, 9.348, 7.111], [4.08, 0.508, 11.864], [5.259, 4.156, 5.53], [9.533, 7.207, 10.938], [8.109, 8.438, 13.535], [3.434, 9.831, 12.767], [6.21, 1.751, 10.092], [9.586, 4.248, 12.908], [8.358, 6.497, 8.365], [1.91, 9.186, 12.504], [7.24, 2.875, 12.325], [1.702, 3.979, 12.044], [4.256, 7.725, 7.912], [8.335, 6.55, 10.008], [0.126, 6.252, 11.871], [6.817, 6.023, 8.288], [4.292, 3.457, 11.19], [8.452, 7.404, 12.288], [6.532, 8.701, 13.573], [5.938, 0.266, 9.651], [9.848, 2.943, 8.087], [9.446, 10.3, 8.325], [5.234, 1.463, 12.465], [4.066, 5.213, 5.909], [2.713, 2.993, 11.116], [5.896, 3.523, 7.941], [5.955, 1.586, 6.015], [10.474, 4.151, 5.798], [6.244, 3.152, 6.395], [1.408, 8.662, 8.148], [2.59, 8.597, 5.907], [10.284, 9.016, 6.186], [8.441, 7.936, 7.685], [8.537, 3.004, 13.282], [9.378, 0.79, 10.865], [6.064, 0.06, 6.629], [7.864, 3.404, 6.208], [1.165, 8.214, 6.615], [2.559, 4.74, 5.461], [1.379, 4.453, 7.964], [7.287, 9.855, 9.845], [2.792, 1.432, 11.536], [1.242, 4.994, 6.412], [0.971, 6.608, 6.444], [2.597, 6.665, 9.576], [9.793, 0.395, 12.422], [8.936, 10.095, 9.873], [4.76, 10.146, 10.603], [6.637, 4.126, 10.392], [9.262, 3.897, 6.873], [3.867, 6.323, 8.702], [1.864, 8.698, 10.916], [5.434, 0.229, 8.129], [4.122, 8.143, 6.314], [0.106, 7.025, 9.599], [6.134, 4.733, 9.002], [9.126, 5.378, 7.515], [7.634, 10.082, 6.472], [3.843, 5.244, 7.508], [3.884, 1.468, 18.97], [5.556, 6.871, 22.669], [5.555, 9.594, 22.475], [1.963, 9.252, 20.325], [9.056, 6.87, 22.667], [7.308, 4.384, 24.43], [0.518, 6.47, 18.547], [0.161, 1.291, 16.924], [9.058, 9.594, 22.476], [0.305, 1.943, 24.48], [9.056, 3.091, 24.057], [9.107, 4.258, 20.387], [0.347, 1.583, 19.323], [3.805, 4.385, 24.43], [9.054, 1.62, 22.667], [5.557, 4.12, 20.342], [3.805, 7.193, 24.482], [7.306, 1.943, 24.485], [8.993, 9.302, 20.319], [3.718, 8.189, 20.69], [7.957, 3.049, 14.743], [9.057, 8.34, 24.059], [0.306, 7.192, 24.482], [0.307, 9.635, 24.432], [8.377, 8.478, 18.515], [2.102, 4.1, 20.374], [7.469, 6.816, 16.956], [7.274, 8.199, 20.684], [7.275, 5.514, 20.791], [7.338, 0.255, 20.789], [0.188, 8.196, 20.06], [0.305, 4.385, 24.43], [2.057, 3.09, 24.057], [7.162, 6.86, 19.113], [3.816, 5.489, 20.85], [5.601, 2.772, 18.739], [7.306, 9.633, 24.432], [3.804, 0.219, 20.743], [2.332, 5.364, 18.728], [9.058, 4.344, 22.473], [7.311, 3.034, 20.63], [2.057, 9.593, 22.475], [5.557, 4.345, 22.474], [5.557, 1.62, 22.67], [9.123, 0.335, 18.844], [5.557, 3.091, 24.057], [7.306, 5.756, 22.956], [0.436, 5.488, 20.631], [0.331, 5.179, 16.951], [0.351, 2.972, 20.745], [2.057, 1.619, 22.667], [0.259, 0.182, 20.833], [3.806, 1.944, 24.483], [3.806, 0.504, 22.958], [7.21, 1.61, 19.225], [7.307, 7.192, 24.484], [2.055, 4.344, 22.474], [2.056, 8.34, 24.058], [9.139, 2.86, 18.884], [5.426, 8.026, 18.826], [0.305, 5.755, 22.956], [5.557, 8.341, 24.059], [0.305, 0.504, 22.957], [2.056, 6.871, 22.666], [3.806, 9.634, 24.433], [9.029, 5.758, 18.96], [1.969, 0.159, 18.904], [3.849, 6.776, 19.264], [5.525, 5.5, 18.824], [7.305, 0.505, 22.958], [3.806, 5.756, 22.956], [5.506, 9.386, 20.373], [7.58, 1.627, 17.098], [8.758, 7.718, 14.831], [2.038, 3.321, 16.475], [1.739, 8.155, 13.686], [1.991, 2.695, 18.806], [8.203, 4.319, 16.842], [2.008, 9.706, 16.544], [3.622, 1.309, 16.949], [2.26, 7.907, 18.538], [6.287, 0.732, 14.98], [0.334, 6.383, 14.661], [8.488, 9.821, 16.132], [9.041, 0.678, 17.074], [8.672, 8.094, 16.73], [10.433, 7.831, 16.957], [3.83, 2.968, 20.491], [5.951, 7.6, 11.374], [5.61, 0.258, 18.886]]}, "run_times": ["melt and quench of 2 cells with the learned potential PET-MAD, 64 runs (162 atoms): 2,371 to 5,927 s each on 4 vCPUs (AMD EPYC, Intel Xeon).", "r²SCAN relaxation, 126 runs (162 atoms): 121 to 983 s each on 16 vCPUs (AMD EPYC, Intel Xeon).", "HSE06 single point, 4 runs (162 atoms): 377 to 1,024 s each on 16 vCPUs (AMD EPYC, Intel Xeon).", "r²SCAN relaxation (162 atoms): 635 s on 16 vCPUs (AMD EPYC)."]}